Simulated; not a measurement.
{"material": "amorphous SiO₂/largely crystalline HfO₂ with an oxide layer of 75% Yb and 25% Mg", "family": "dipole layers between amorphous silica and largely crystalline hafnia", "design": {"dopant": "Mg", "codopant": "Yb", "share": 75}, "added_cations_1e14_per_cm2": {"Mg": 1.81, "Yb": 5.44}, "method": "Learned potentials made this structure. NEP89 quenched the two films, and PET-MAD relaxed them, and then, with every mass set to 25 u, melted the middle of the stack at 5000 K, held it at 3200 K for 4.5 ps, cooled it to 1400 K in 9 ps and then to 100 K, and relaxed it. r²SCAN in VASP at 420 eV (PAW, Γ point, dipole correction) then relaxed it for up to 12 steps, towards 0.12 eV/Å. Atoms tagged 0 stayed where the potentials put them, and those tagged 2 moved as one body. A threshold shift is the vacuum step of a blank, which is the same stack with a layer of HfO₂, less this stack's. The learned potential is poor for open 4f shells, so it melted Lu in place of Yb, and only the DFT relaxation tells the two apart. There Yb is trivalent, with its 4f electrons held in the core, so their levels are left out of the gap. Our DFT code has no PAW file of Eu, Gd or Yb with 4f in the core, so VASP calculated these cells. The undoped ones are our DFT code's.", "check_against_measurements": "This method missed its check: for six elements, differences between mean shifts were 0.32 V off, where 0.25 was allowed and predicting no change gives 0.44. That supports a large change's direction, and not its size. The other quantities are unchecked. No measured shift was compared for Yb.", "limits": "There is no silicon channel, gate metal or fixed charge, and the layer was put at the interface by hand. The potentials have no explicit long-range electrostatics. PET-MAD's energies favour large dipoles more than r²SCAN's do, so it probably exaggerates differences between layers. The slab's free faces can set its gap. The melt's height is fixed by an assumed volume for each oxide, which the added thickness mostly repeats.", "note": "This is one small glass. Its step scatters from glass to glass by 0.6 to 1.2 V, depending on the layer, so only the mean of many is a prediction. A state's shares are of its weight inside VASP's PAW spheres, and another division would give other shares.", "zero_of_the_shifts": "The blank only adds HfO₂ to HfO₂, which should shift nothing, yet its vacuum step lies 0.26 ± 0.05 V from that of the stack with no layer, for an unknown cause. So the zero of these shifts is unsure by about that much, and those from the blank were mostly more negative than the measured ones.", "threshold_shift_of_all_cells_V": {"mean": -0.277, "standard_error": 0.067, "cells": 126, "mean_from_the_stack_with_no_layer": -0.003}, "r2SCAN": {"vacuum_step_hafnia_less_silica_eV": -0.709, "slab_gap_eV": 4.1, "highest_filled_state_shares": {"Si": 0.0, "O": 0.9, "Hf": 0.07, "Yb": 0.03, "Mg": 0.0}, "lowest_empty_state_shares": {"Si": 0.0, "O": 0.15, "Hf": 0.85, "Yb": 0.0, "Mg": 0.0}, "threshold_shift_V": -0.664, "largest_force_left_eV_per_angstrom": 0.115, "dopants": {"Mg": {"effective_coordination_number": 4.15, "oxygen_bond_angstrom": 1.97, "share_of_its_oxygens_on_Si": 0.33, "share_of_its_oxygens_on_Hf": 0.78}, "Yb": {"effective_coordination_number": 5.34, "oxygen_bond_angstrom": 2.212, "share_of_its_oxygens_on_Si": 0.46, "share_of_its_oxygens_on_Hf": 0.61}}, "Si_O_Si_bridges": 40, "oxygens_on_one_Si": 17, "O_O_bonds": 0}, "structure_from_the_learned_potentials": {"cell_angstrom": [10.5, 10.5, 29.0], "elements": "Si Si Si O Si O Si O O O O Si Si Si Si O O Si O Si Si O O Si O Si O O Si O O Si O Si O Si Si O Si Si Si O O O O O O O O Si O O O O Si O O O O O O O O O O O O O O O O O O Hf Hf O O O O O O O O O Hf O O O O O O O O Hf O O O Hf O Hf O O Hf O Hf Hf Hf O O O Hf O O Hf Hf O O Hf O O Hf Hf O O O Hf Hf O O Hf Hf O Hf O O O O Hf Hf O O Hf O O O O O O O O Yb Yb Yb Yb O O O O O Mg Mg Yb Yb", "tags": "1011110001110111010111011010011010000100011100000101010010010000010101112111121121112221222121112212112211222222221122221121211112112121121212211111111111111111111", "positions_angstrom": [[4.625, 6.401, 10.771], [4.583, 10.281, 6.338], [5.079, 8.358, 13.414], [5.275, 9.963, 13.206], [8.518, 10.389, 16.486], [8.19, 4.009, 10.344], [7.96, 3.932, 8.723], [3.571, 0.845, 5.58], [2.392, 4.998, 7.842], [3.407, 1.597, 13.474], [5.761, 7.021, 9.813], [7.932, 7.64, 12.612], [2.43, 1.911, 6.096], [1.223, 5.258, 15.167], [4.515, 3.249, 10.651], [2.931, 0.85, 10.099], [4.439, 0.126, 7.94], [0.244, 8.787, 13.184], [9.932, 1.533, 7.596], [8.817, 5.208, 11.245], [9.253, 9.772, 10.926], [4.543, 7.315, 12.109], [4.771, 2.489, 9.118], [0.72, 0.815, 14.787], [5.06, 4.827, 10.857], [3.667, 1.329, 8.742], [3.106, 6.398, 10.06], [2.744, 3.464, 5.668], [8.448, 7.494, 6.894], [6.642, 7.744, 13.568], [1.883, 4.782, 13.778], [3.612, 7.319, 6.625], [1.192, 7.707, 12.492], [7.721, 10.218, 6.156], [0.664, 5.128, 5.976], [2.115, 6.365, 8.673], [6.062, 6.389, 8.363], [9.614, 6.9, 17.695], [2.249, 4.91, 6.217], [8.604, 1.15, 8.45], [9.87, 1.815, 5.992], [2.929, 3.494, 11.09], [0.698, 1.725, 13.478], [8.837, 6.521, 10.283], [9.361, 3.34, 5.655], [0.924, 1.578, 5.527], [7.606, 2.42, 8.265], [9.434, 7.773, 8.172], [8.337, 8.736, 5.854], [9.97, 7.374, 9.569], [4.711, 6.505, 7.503], [5.382, 2.306, 11.648], [7.852, 10.403, 7.769], [7.994, 8.805, 11.447], [9.651, 4.77, 6.398], [9.295, 4.494, 7.971], [0.75, 6.386, 9.511], [6.132, 10.405, 5.811], [3.072, 6.178, 5.568], [9.315, 7.842, 13.487], [4.128, 8.732, 6.038], [7.008, 7.414, 7.588], [8.808, 6.131, 6.064], [6.715, 4.896, 8.353], [2.352, 7.602, 7.634], [8.566, 8.99, 15.691], [8.712, 0.802, 5.413], [10.311, 8.803, 10.173], [2.51, 1.845, 7.724], [8.914, 0.581, 9.996], [7.771, 5.937, 12.356], [10.244, 4.88, 11.825], [8.634, 1.564, 23.514], [3.219, 6.617, 19.429], [8.337, 10.309, 19.507], [4.59, 1.56, 20.008], [9.836, 0.929, 15.72], [8.603, 3.315, 21.56], [2.219, 4.768, 19.312], [4.723, 3.271, 17.813], [0.949, 8.55, 23.587], [7.082, 8.57, 19.817], [7.338, 4.999, 19.487], [4.703, 5.096, 19.818], [4.758, 5.052, 22.044], [8.637, 8.556, 23.523], [8.601, 10.303, 21.568], [4.266, 8.556, 19.834], [5.878, 3.306, 21.747], [3.388, 1.557, 23.526], [8.606, 6.814, 21.558], [9.667, 8.536, 19.931], [0.633, 6.808, 21.758], [3.562, 3.279, 19.464], [5.027, 1.733, 15.593], [9.807, 5.158, 19.851], [3.389, 8.547, 23.514], [7.347, 6.805, 23.14], [2.293, 1.869, 18.938], [10.013, 5.06, 22.045], [4.268, 7.852, 14.673], [7.008, 6.93, 17.822], [7.342, 3.31, 23.14], [3.354, 6.786, 21.566], [5.775, 8.539, 18.31], [3.312, 0.016, 19.399], [10.014, 8.555, 22.057], [3.348, 10.309, 21.569], [3.349, 3.296, 21.56], [3.387, 5.043, 23.52], [10.014, 1.558, 22.052], [0.947, 1.558, 23.582], [0.944, 5.058, 23.578], [7.345, 10.307, 23.148], [9.127, 7.071, 15.731], [4.464, 6.875, 17.826], [0.626, 3.308, 21.761], [2.098, 10.304, 23.157], [6.198, 8.553, 23.572], [0.627, 10.305, 21.774], [5.964, 1.523, 17.387], [5.36, 1.556, 13.504], [6.192, 5.056, 23.569], [9.878, 3.145, 17.925], [8.634, 5.064, 23.511], [6.394, 4.829, 14.15], [5.963, 5.055, 17.937], [0.121, 4.285, 15.836], [7.257, 1.551, 19.173], [2.097, 6.8, 23.151], [8.389, 6.803, 19.432], [1.623, 7.088, 18.473], [4.757, 1.557, 22.05], [9.555, 10.188, 17.82], [6.195, 1.563, 23.573], [9.725, 1.441, 19.928], [1.656, 9.945, 18.555], [4.765, 8.551, 22.047], [8.477, 3.224, 19.344], [5.873, 10.307, 21.763], [5.568, 5.296, 15.92], [2.098, 3.304, 23.149], [5.879, 6.802, 21.749], [7.271, 3.503, 17.429], [2.502, 5.122, 16.207], [1.781, 1.411, 15.909], [0.542, 6.743, 15.251], [8.154, 5.453, 15.22], [7.583, 1.218, 16.163], [0.822, 9.675, 14.427], [1.635, 5.711, 11.933], [2.115, 1.701, 11.86], [3.277, 2.987, 15.193], [8.718, 3.178, 15.792], [4.733, 3.84, 13.849], [7.234, 3.078, 14.135], [10.131, 10.045, 12.259], [4.699, 10.37, 17.928], [7.16, 9.934, 17.63], [3.961, 6.471, 15.932], [0.371, 8.534, 18.392], [0.57, 5.157, 18.066], [0.608, 1.272, 17.851]]}, "structure_after_r2SCAN": {"cell_angstrom": [10.5, 10.5, 29.0], "elements": "Si Si Si O Si O Si O O O O Si Si Si Si O O Si O Si Si O O Si O Si O O Si O O Si O Si O Si Si O Si Si Si O O O O O O O O Si O O O O Si O O O O O O O O O O O O O O O O O O Hf Hf O O O O O O O O O Hf O O O O O O O O Hf O O O Hf O Hf O O Hf O Hf Hf Hf O O O Hf O O Hf Hf O O Hf O O Hf Hf O O O Hf Hf O O Hf Hf O Hf O O O O Hf Hf O O Hf O O O O O O O O Yb Yb Yb Yb O O O O O Mg Mg Yb Yb", "tags": "1011110001110111010111011010011010000100011100000101010010010000010101112111121121112221222121112212112211222222221122221121211112112121121212211111111111111111111", "positions_angstrom": [[4.625, 6.393, 10.762], [4.583, 10.281, 6.338], [5.081, 8.319, 13.386], [5.286, 9.91, 13.13], [8.514, 10.207, 16.339], [8.183, 3.974, 10.333], [7.96, 3.932, 8.723], [3.571, 0.845, 5.58], [2.392, 4.998, 7.842], [3.414, 1.535, 13.472], [5.762, 7.019, 9.81], [7.903, 7.581, 12.534], [2.43, 1.911, 6.096], [1.219, 5.095, 15.033], [4.506, 3.251, 10.631], [2.941, 0.845, 10.094], [4.439, 0.126, 7.94], [0.239, 8.673, 13.105], [9.932, 1.533, 7.596], [8.807, 5.165, 11.239], [9.219, 9.746, 10.907], [4.528, 7.29, 12.096], [4.771, 2.489, 9.118], [0.743, 0.676, 14.7], [5.062, 4.822, 10.856], [3.667, 1.329, 8.742], [3.119, 6.389, 10.027], [2.744, 3.464, 5.668], [8.448, 7.494, 6.894], [6.64, 7.703, 13.514], [1.9, 4.696, 13.64], [3.612, 7.319, 6.625], [1.176, 7.612, 12.369], [7.721, 10.218, 6.156], [0.664, 5.128, 5.976], [2.115, 6.365, 8.673], [6.062, 6.389, 8.363], [9.575, 6.713, 17.531], [2.249, 4.91, 6.217], [8.604, 1.15, 8.45], [9.87, 1.815, 5.992], [2.916, 3.52, 11.04], [0.669, 1.597, 13.402], [8.858, 6.497, 10.296], [9.361, 3.34, 5.655], [0.924, 1.578, 5.527], [7.606, 2.42, 8.265], [9.434, 7.773, 8.172], [8.337, 8.736, 5.854], [9.972, 7.365, 9.568], [4.711, 6.505, 7.503], [5.357, 2.287, 11.606], [7.852, 10.403, 7.769], [7.953, 8.764, 11.382], [9.651, 4.77, 6.398], [9.295, 4.494, 7.971], [0.743, 6.366, 9.489], [6.132, 10.405, 5.811], [3.072, 6.178, 5.568], [9.314, 7.706, 13.375], [4.128, 8.732, 6.038], [7.008, 7.414, 7.588], [8.808, 6.131, 6.064], [6.715, 4.896, 8.353], [2.352, 7.602, 7.634], [8.567, 8.807, 15.548], [8.712, 0.802, 5.413], [10.304, 8.804, 10.147], [2.51, 1.845, 7.724], [8.908, 0.574, 9.991], [7.712, 5.867, 12.304], [10.226, 4.81, 11.814], [8.595, 1.377, 23.312], [3.185, 6.424, 19.251], [8.298, 10.109, 19.339], [4.572, 1.389, 19.806], [9.848, 0.753, 15.614], [8.565, 3.128, 21.358], [2.198, 4.576, 19.111], [4.604, 3.096, 17.56], [0.911, 8.363, 23.386], [7.048, 8.393, 19.637], [7.31, 4.823, 19.307], [4.676, 4.889, 19.626], [4.72, 4.865, 21.842], [8.599, 8.369, 23.322], [8.562, 10.116, 21.366], [4.236, 8.369, 19.657], [5.84, 3.119, 21.546], [3.35, 1.37, 23.324], [8.568, 6.627, 21.357], [9.631, 8.348, 19.75], [0.595, 6.622, 21.557], [3.526, 3.089, 19.273], [5.084, 1.527, 15.498], [9.769, 4.97, 19.673], [3.351, 8.36, 23.312], [7.309, 6.618, 22.938], [2.267, 1.673, 18.786], [9.975, 4.873, 21.844], [4.292, 7.812, 14.659], [6.962, 6.745, 17.675], [7.304, 3.123, 22.938], [3.316, 6.599, 21.364], [5.736, 8.357, 18.145], [3.283, -0.166, 19.216], [9.975, 8.368, 21.855], [3.31, 10.122, 21.368], [3.311, 3.11, 21.358], [3.349, 4.856, 23.318], [9.976, 1.371, 21.85], [0.908, 1.371, 23.381], [0.906, 4.871, 23.376], [7.307, 10.12, 22.946], [9.097, 6.884, 15.582], [4.432, 6.697, 17.681], [0.588, 3.121, 21.56], [2.06, 10.117, 22.956], [6.16, 8.366, 23.37], [0.589, 10.118, 21.572], [5.98, 1.315, 17.274], [5.371, 1.489, 13.441], [6.154, 4.87, 23.368], [9.813, 2.983, 17.755], [8.596, 4.877, 23.309], [6.387, 4.675, 14.046], [5.923, 4.88, 17.78], [0.125, 4.096, 15.674], [7.24, 1.36, 19.042], [2.059, 6.613, 22.949], [8.352, 6.622, 19.252], [1.583, 6.902, 18.34], [4.719, 1.37, 21.848], [9.522, 9.994, 17.683], [6.157, 1.376, 23.371], [9.704, 1.256, 19.74], [1.625, 9.761, 18.396], [4.727, 8.364, 21.846], [8.426, 3.05, 19.179], [5.834, 10.12, 21.562], [5.549, 5.182, 15.79], [2.059, 3.117, 22.947], [5.841, 6.615, 21.548], [7.191, 3.293, 17.302], [2.486, 4.976, 16.093], [1.785, 1.28, 15.828], [0.505, 6.571, 15.141], [8.133, 5.246, 15.115], [7.609, 1.061, 16.057], [0.872, 9.535, 14.342], [1.643, 5.598, 11.824], [2.143, 1.7, 11.871], [3.371, 2.829, 15.305], [8.708, 3.003, 15.67], [4.728, 3.686, 13.845], [7.2, 2.911, 14.016], [10.065, 9.954, 12.264], [4.68, 10.18, 17.777], [7.122, 9.764, 17.464], [3.927, 6.346, 15.797], [0.346, 8.348, 18.218], [0.536, 4.981, 17.9], [0.552, 1.094, 17.753]]}, "run_times": ["melt and quench of 2 cells with the learned potential PET-MAD, 64 runs (163 atoms): 2,110 to 5,695 s each on 4 vCPUs (AMD EPYC, Intel Xeon).", "r²SCAN relaxation in VASP, 128 runs (163 atoms): 940 to 15,876 s each on 16 vCPUs (AMD EPYC, Intel Xeon).", "HSE06 single point in VASP, 4 runs (163 atoms): 1,570 to 2,206 s each on 16 vCPUs (AMD EPYC)."]}